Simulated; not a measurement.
{"formula": "Cu3Co4ZrO12", "space_group": "Im-3", "property": "magnetic ground state among collinear orders", "method": {"name": "r²SCAN+U (U = 2.3 eV on Co)", "program": "dft", "known_error": "On oxides and halides with a U in our tests, it told rightly whether a magnet has a net moment or is an antiferromagnet in 158 of 184, missed measured ordered moments by 0.3 μB on average, and gave an order to 10 of 11 that really have none. Its competing phases and elements may have used any of our builds. Put on one zero, their energies agreed within 0.13 meV per atom in nine of ten, but about one magnetic run in fifty ended in another state."}, "notes": ["The moments are spins alone, and a site's is that within a sphere whose radius is about 0.4 of its atom's shortest bond.", "The polarisation is averaged over about 0.1 eV.", "r²SCAN binds monovalent Cu in oxides too weakly against divalent Cu and the metal, by about 0.1 eV for each Cu atom in our test against measurement. So it makes Cu₂O unstable against CuO and Cu, though the real one is stable."], "caution": "Some of these results are doubtful; see the notes after them.", "values": {"magnetic_order": "ferromagnetic", "kind_of_order_is_decided_in_this_method": true, "net_moment_μB_per_formula_unit": 1.0, "magnetisation_T": 0.066, "site_moments_μB": {"Cu": 0.2, "Co": 0.09}, "spin_polarisation_at_fermi_level_percent": 100, "whole_band_gap_of_the_insulating_spin_eV": 1.51, "list_of_orders": [{"order": "parallel spins", "energy_meV_per_magnetic_atom": 0}, {"order": "no moments", "energy_meV_per_magnetic_atom": 40}, {"order": "parallel spins (1.9 μB on Co)", "energy_meV_per_magnetic_atom": 455}]}, "structure": {"cell": {"a": 7.072}, "sites": [["Cu", "6b", 0, 0.5, 0.5], ["Co", "8c", 0.25, 0.25, 0.25], ["Zr", "2a", 0, 0, 0], ["O", "24g", 0, 0.1695, 0.2959]], "relaxed_in": "r²SCAN+U (U = 2.3 eV on Co)", "starting_structure": "a calculated one from the Open Quantum Materials Database"}, "ground_state": {"method": "r²SCAN+U", "program": "dft", "energy_above_hull_meV_per_atom": 77}, "notes_on_the_results": {"notes": ["By their coarse meshes of k-points, the list's energies can be several meV off.", "One compound that might be among its lowest competing phases, Cu₅Co₁₉O₃₂ (structure by analogy, space group R3m, with 56 atoms in its primitive cell), went uncalculated, so the energy above the hull may be too low.", "This is the lowest state found from 19 collinear starts. The list's distances and energies, per Cu, are from rougher runs with fewer k-points, on the structure relaxed from parallel spins. With the full k-points, and relaxed only where that promised a gain, the best other state lies 41 meV per Cu higher. The list leaves out further states, from +549 up.", "A run that starts from free atoms' orbitals, with high parallel spins, ends instead in another metallic state with moments of 1.9 μB. That lies 65 meV per atom above the lowest state that a search of the orbitals finds, with both on a starting guess that a learned potential had relaxed and DFT hadn't.", "The ground state's Fermi level lies about 0.3 eV above a gap of about 0.8 eV, with 1 electron between them for every 20 atoms. It is a half-metal, with its gap in the minority spin.", "The crystal comes out as a metal with its U, which suits insulators: a U favours moments, and an order of charges or orbitals that would open a gap can be missed."]}}